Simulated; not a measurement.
{"formula": "TiPdPtZn", "space_group": "F-43m", "property": "optical response and colour of a metal", "method": {"name": "r²SCAN", "program": "dft", "known_error": "In our tests on 21 metals, its reflectance near 633 nm missed the measured one by 4 percentage points in the median, but by 19 to 28 in copper, TiN and AuAl₂, and in an earlier test by 38 in VN."}, "notes": ["The spectrum is that of independent particles, without local fields or spin–orbit coupling. The free electrons' damping isn't calculated, but taken as 0.1 eV. The transitions between bands are smeared by 0.1 eV, and their lifetimes, which would smooth peaks and dips, are left out.", "A reflectance is a flat surface's at normal incidence, and the colour is that of its mirror reflection in daylight. They and ε are means over polarisations. The film is free-standing and has that mean ε, and the sunlight is AM1.5G. The sphere is far smaller than the wavelength, and a value for a range is a mean over photon energy. The dip is the lowest clear local minimum from 390 to 750 nm, and its place is only rough.", "The lowest plasmon is taken as the first energy at which ε₁ rises through zero with an ε₂ under 2, or under 5 if that zero is sharp. The strongest peak of energy loss can lie far higher. Over 8 eV ε₁ often grazes zero, so the plasmon can be many eV wide, and another zero could have counted. Its energy hasn't been tested against measurement."], "values": {"unscreened_plasma_energy_of_free_electrons_eV": 4.23, "lowest_plasmon_eV": 12.39, "interband_onset_eV": null, "reflectance_percent": {"450 nm": 42, "550 nm": 40, "633 nm": 49, "650 nm": 51}, "permittivity_at_633_nm": {"ε1": -1.4, "ε2": 13}, "dip_in_reflectance": {"wavelength_nm": 530, "reflectance_percent": 40}, "interband_ε2": {"0.5 eV": 93, "0.75 eV": 87, "1 eV": 23, "1.25 eV": 21, "1.5 eV": 18, "2 eV": 12, "3 eV": 14, "5 eV": 9.1}, "plasmonic_quality_−ε1/ε2_at_633_nm": 0.11, "colour_CIELAB": {"L*": 71, "a*": 5, "b*": 0, "C*": 5}, "sunlight_absorbed_by_an_opaque_piece_percent": 43, "daylight_through_a_10_nm_film_percent": 35, "absorption_of_a_small_sphere_in_water_um2_per_um3": {"400 to 700 nm": 15, "700 to 1350 nm": 6.6}, "mean_interband_ε2_from_800_to_2500_nm": 45}, "structure": {"cell": {"a": 6.185}, "sites": [["Ti", "4a", 0, 0, 0], ["Pd", "4c", 0.25, 0.25, 0.25], ["Pt", "4d", 0.75, 0.75, 0.75], ["Zn", "4b", 0.5, 0.5, 0.5]], "relaxed_in": "r²SCAN", "starting_structure": "a calculated one from the Alexandria database"}, "ground_state": {"method": "r²SCAN", "program": "dft", "energy_above_hull_meV_per_atom": 53, "magnetic_order": "none"}, "notes_on_the_results": {"notes": ["The mean ε₁ first rises through zero at 2.03 eV, but with an ε₂ of 12 that is too damped to count as a plasmon. The lowest zero that is sharp, or has little loss, is the plasmon at 12.39 eV.", "Up to 8 eV, the mean ε₂ of the transitions between bands has local peaks of 100 at 0.6 eV and 19 at 3.8 eV. It is already over 1 at 0.3 eV, the lowest energy that is looked at, so no onset is given. A clear window, in which it stays under 1 just above the plasmon, is looked for only where the plasmon lies under 5 eV.", "Between 0.5 and 5 eV, a small sphere of it in water absorbs with its most prominent peak at 2.04 eV, where its cross-section for each volume is 16 μm² per μm³ and ε is 0.23 + 12i. By 5 eV that cross-section has risen further, to 58. The sphere's plasmon needs ε₁ near −3.5 and a small ε₂."]}, "run_times": {"this_property": ["r²SCAN single point with independent-particle optics (4 atoms, 1,024 k-points, 65 bands, k·p interpolation between the k-points): 38 s on 4 vCPUs (Intel Xeon)."]}}